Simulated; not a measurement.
{"formula": "RhSn4", "space_group": "P3_121", "property": "relaxed structure and formation energy", "method": {"name": "r²SCAN", "program": "dft", "known_error": "On alloys and other crystals with few anions or none in our tests, it missed measured formation enthalpies by 0.05 eV per atom and volumes by 1.5% on average."}, "notes": ["A learned potential took the relaxation's first steps, and DFT finished it. No distortion of lower symmetry was looked for, except any that an order of spins or orbitals brings, so the crystal may be unstable against one.", "The values with spin–orbit coupling rest on a further run, with no atom moved. All the others leave it out.", "The hull is built from a list of measured and predicted phases of these elements, in the same method. Most of those were relaxed by a learned potential and then loosely by DFT, which in a few left the potential's cell as it was.", "In our tests the cohesive energies of 22 transition metals missed by 0.4 eV per atom on average, and a compound carries its elements' errors in proportion.", "The states at the Fermi level are averaged over about 0.1 eV.", "A label such as Sn1 counts that element's sites, in the structure's order.", "The formation energy is relative to fcc Rh and grey Sn.", "The relaxed crystal is itself among the listed phases, one from the Materials Project.", "r²SCAN puts grey tin, the reference for Sn, about 0.1 eV per atom too far below white tin, the metal (against the real difference in Mehl et al., arXiv:2010.07168). So a metal's formation energy can be about 0.1 eV too high for each Sn atom, as our fit to measured intermetallics also finds, with a wide scatter. That changes its energy above the hull only where elemental Sn is a competing phase."], "structure": {"cell": {"a": 6.833, "c": 8.653}, "sites": [["Rh", "3a", 0.3113, 0, "1/3"], ["Sn", "3b", 0.0828, 0, "5/6"], ["Sn", "3b", 0.627, 0, "5/6"], ["Sn", "6c", 0.2371, 0.497, 0.9322]], "relaxed_in": "r²SCAN", "before_relaxation": {"source": "a calculated one from the Materials Cloud three-dimensional crystals database, as copied in the data set Massive Atomic Diversity", "space_group": "P3_121", "cell": {"a": 6.755, "c": 8.614}, "sites": [["Rh", "3a", 0.3085, 0, "1/3"], ["Sn", "3b", 0.0941, 0, "5/6"], ["Sn", "3b", 0.6307, 0, "5/6"], ["Sn", "6c", 0.2378, 0.5004, 0.9293]]}}, "values": {"formation_energy_eV_per_atom": -0.22, "energy_above_hull_meV_per_atom": 25, "cohesive_energy_eV_per_atom": 3.92, "band_gap_eV": 0.0, "states_at_fermi_level_per_eV_per_atom": 0.35, "unenhanced_sommerfeld_coefficient_mJ_per_K2_per_mol_of_atoms": 0.81, "density_g_per_cm3": 8.23, "volume_Å3_per_atom": 23.32, "magnetic_order": "none", "formation_energy_with_spin_orbit_eV_per_atom": -0.215, "band_gap_with_spin_orbit_eV": 0.0, "states_at_fermi_level_with_spin_orbit_per_eV_per_atom": 0.35, "dimensions_of_bonding": 3, "is_polar": false, "nearest_neighbours_Å": {"Rh–Sn": 2.73}, "neighbours": {"Rh": "8 Sn at 2.73 to 2.85 Å [distorted triangular dodecahedron]", "Sn1": "2 Rh at 2.85 Å and 7 Sn at 3.05 to 3.19 Å", "Sn2": "2 Rh at 2.77 Å and 5 Sn (2 at 3.00, 1 at 3.11 and 2 at 3.24 Å)", "Sn3": "2 Rh at 2.73 and 2.75 Å and 7 Sn at 3.00 to 3.37 Å"}, "lowest_mixture_of_other_formulas": [{"formula": "RhSn2", "space_group": "Fm-3m", "share_of_atoms": 0.6, "formation_energy_eV_per_atom": -0.407, "structure_is_by_analogy": true}, {"formula": "Sn", "share_of_atoms": 0.4}], "energy_above_that_mixture_meV_per_atom": 25}, "notes_on_the_results": {"notes": ["Another structure of this formula, one from the Materials Project in space group I4_1/acd, lies 15 meV per atom above the crystal.", "No lower state came from starting with parallel or opposed spins."]}, "run_times": {"relaxation_and_ground_state": ["r²SCAN single point, 5 runs (15 atoms): from 18 s (100 k-points, light settings) to 85 s (100 k-points, spin-polarised, light settings) on 4 vCPUs (Intel Xeon), summing to 3.9 min.", "r²SCAN single point, 6 runs: from 22 s (15 atoms, 288 k-points) to 6.3 min (30 atoms, 72 k-points, spin-polarised, light settings) on 16 vCPUs (Intel Xeon), summing to 15 min.", "r²SCAN relaxation (15 atoms, 144 k-points, 5 steps): 89 s on 16 vCPUs (Intel Xeon).", "r²SCAN single point with band energies (15 atoms, 144 k-points, bands at 104 k-points): 34 s on 16 vCPUs (Intel Xeon).", "r²SCAN single point with density of states (15 atoms, 72 k-points, 576-point k-mesh for the density of states): 18 s on 16 vCPUs (Intel Xeon).", "r²SCAN+SOC single point with density of states (15 atoms, 72 k-points, 576-point k-mesh for the density of states): 11 min on 16 vCPUs (Intel Xeon).", "Together these used 8.0 vCPU-hours."]}}